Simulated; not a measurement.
{"formula": "Ag6Zn5Sn", "space_group": "P2/m", "property": "relaxed structure and formation energy", "method": {"name": "r²SCAN", "program": "dft", "known_error": "On alloys and other crystals with few anions or none in our tests, it missed measured formation enthalpies by 0.05 eV per atom and volumes by 1.5% on average. Its competing phases and elements may have used any of our builds. Put on one zero, their energies agreed within 0.13 meV per atom in nine of ten, but about one magnetic run in fifty ended in another state."}, "notes": ["A learned potential took the relaxation's first steps, and DFT finished it. No distortion of lower symmetry was looked for, except any that an order of spins or orbitals brings, so the crystal may be unstable against one.", "The values with spin–orbit coupling rest on a further run, with no atom moved. All the others leave it out.", "The hull is built from a list of measured and predicted phases of these elements, in the same method. Most of those were relaxed by a learned potential and then loosely by DFT, which in a few left the potential's cell as it was.", "In our tests the cohesive energies of 22 transition metals missed by 0.4 eV per atom on average, and a compound carries its elements' errors in proportion.", "The states at the Fermi level are averaged over about 0.1 eV.", "A label such as Ag1 counts that element's sites, in the structure's order.", "The formation energy is relative to fcc Ag, hcp Zn and grey Sn.", "Our list of phases has no other structure of this formula, so none was compared.", "r²SCAN puts grey tin, the reference for Sn, about 0.1 eV per atom too far below white tin, the metal (against the real difference in Mehl et al., arXiv:2010.07168). So a metal's formation energy can be about 0.1 eV too high for each Sn atom, as our fit to measured intermetallics also finds, with a wide scatter. That changes its energy above the hull only where elemental Sn is a competing phase."], "structure": {"cell": {"a": 4.731, "b": 6.069, "c": 7, "beta": 99.6}, "sites": [["Ag", "2i", 0, 0.2359, 0], ["Ag", "4o", 0.2707, 0.2418, 0.6465], ["Zn", "1d", 0.5, 0, 0], ["Zn", "2m", 0.2279, 0, 0.3199], ["Zn", "2n", 0.2164, 0.5, 0.3324], ["Sn", "1e", 0.5, 0.5, 0]], "relaxed_in": "r²SCAN", "before_relaxation": {"source": "a calculated one from the Alexandria database", "space_group": "P2/m", "cell": {"a": 4.772, "b": 6.2, "c": 7.058, "beta": 99.12}, "sites": [["Ag", "2i", 0, 0.2368, 0], ["Ag", "4o", 0.2781, 0.2418, 0.6456], ["Zn", "1d", 0.5, 0, 0], ["Zn", "2m", 0.2192, 0, 0.3179], ["Zn", "2n", 0.2019, 0.5, 0.3296], ["Sn", "1e", 0.5, 0.5, 0]]}}, "values": {"formation_energy_eV_per_atom": 0.028, "energy_above_hull_meV_per_atom": 70, "cohesive_energy_eV_per_atom": 2.29, "band_gap_eV": 0.0, "states_at_fermi_level_per_eV_per_atom": 0.25, "unenhanced_sommerfeld_coefficient_mJ_per_K2_per_mol_of_atoms": 0.58, "density_g_per_cm3": 9.16, "volume_Å3_per_atom": 16.52, "magnetic_order": "none", "formation_energy_with_spin_orbit_eV_per_atom": 0.027, "band_gap_with_spin_orbit_eV": 0.0, "states_at_fermi_level_with_spin_orbit_per_eV_per_atom": 0.24, "dimensions_of_bonding": 3, "is_polar": false, "nearest_neighbours_Å": {"Ag–Zn": 2.68, "Zn–Zn": 2.76, "Ag–Sn": 2.86}, "neighbours": {"Ag1": "6 Zn (2 at 2.72, 2 at 2.77 and 2 at 2.87 Å), 2 Sn at 2.86 Å and 4 Ag (1 at 2.86, 2 at 2.97 and 1 at 3.21 Å) [cuboctahedron]", "Ag2": "7 Zn at 2.68 to 2.93 Å, 5 Ag at 2.94 to 3.22 Å and 1 Sn at 2.98 Å", "Zn1": "2 Zn at 2.76 Å, 8 Ag (4 at 2.77 and 4 at 2.93 Å) and 2 Sn at 3.03 Å [cuboctahedron]", "Zn2": "8 Ag at 2.70 to 2.82 Å and 3 Zn (1 at 2.76 and 2 at 3.04 Å)", "Zn3": "8 Ag (2 at 2.68, 2 at 2.81 and 4 at 2.87 Å), 1 Sn at 2.87 Å and 2 Zn at 3.04 Å", "Sn": "8 Ag (4 at 2.86 and 4 at 2.98 Å) and 4 Zn (2 at 2.87 and 2 at 3.03 Å) [cuboctahedron]"}, "lowest_mixture_of_other_formulas": [{"formula": "Ag6Zn7", "space_group": "R-3m", "share_of_atoms": 0.542, "formation_energy_eV_per_atom": -0.052, "structure_is_from": "Alexandria"}, {"formula": "Ag2Zn", "space_group": "P-62m", "share_of_atoms": 0.375, "formation_energy_eV_per_atom": -0.038, "structure_is_from": "Alexandria"}, {"formula": "Sn", "share_of_atoms": 0.083}], "energy_above_that_mixture_meV_per_atom": 70}, "notes_on_the_results": {"notes": ["No lower state came from starting with parallel spins."]}, "run_times": {"relaxation_and_ground_state": ["The learned potential PET-MAD, first guess at the structure, which DFT may not use (12 atoms): 12 s on 4 vCPUs (Intel Xeon).", "r²SCAN single point, 2 runs (12 atoms): 12 s (48 k-points, spin-polarised) and 13 s (180 k-points, light settings) on 4 vCPUs (AMD EPYC).", "r²SCAN single point, 3 runs (12 atoms): from 9 s (180 k-points, spin-polarised, light settings) to 29 s (490 k-points) on 16 vCPUs, summing to 51 s.", "r²SCAN relaxation, 2 runs (12 atoms, 7 steps): 19 s (192 k-points) and 39 s (490 k-points) on 16 vCPUs (AMD EPYC).", "r²SCAN single point with band energies (12 atoms, 250 k-points, bands at 348 k-points): 18 s on 16 vCPUs (AMD EPYC).", "r²SCAN single point with density of states (12 atoms, 90 k-points, 720-point k-mesh for the density of states): 16 s on 16 vCPUs (Intel Xeon).", "r²SCAN+SOC single point with density of states (12 atoms, 90 k-points, 720-point k-mesh for the density of states): 55 s on 16 vCPUs (Intel Xeon).", "Together these used 55 vCPU-minutes."]}}